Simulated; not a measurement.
{"formula": "NiPdTe3", "space_group": "Pm", "property": "plasma frequency and Fermi velocity", "method": {"name": "r²SCAN", "program": "The DFT code and BoltzTraP2 26.3.1", "known_error": "In our tests on 28 metals, its plasma frequencies missed the measured ones by 13% in the median and were mostly too high, most of all in the magnets Fe and FeSn, at 1.7 and 2.6 times the measured."}, "notes": ["BoltzTraP2 interpolated the bands from 492 irreducible k-points. The sums over the Fermi surface are at 300 K, without spin–orbit coupling. The plasma frequency is Drude's, unscreened. All electrons are taken to have one mean free path λ, which isn't calculated. Correlations that make electrons heavier are left out."], "structure": {"cell": {"a": 5.519, "b": 3.77, "c": 6.197, "beta": 113.47}, "sites": [["Ni", "1a", 0, 0, 0], ["Pd", "1b", 0.4479, 0.5, 0.3118], ["Te", "1a", 0.5756, 0, 0.643], ["Te", "1b", 0.2012, 0.5, 0.8521], ["Te", "1b", 0.914, 0.5, 0.2359]], "relaxed_in": "r²SCAN", "starting_structure": "a calculated one from the Alexandria database"}, "values": {"plasma_frequency_eV": 3.6, "rms_fermi_velocity_1e5_m_per_s": 4.93, "resistivity_times_mean_free_path_1e-16_ohm_m2": 20.2, "lowest_plasma_frequency_eV": 2.57, "highest_plasma_frequency_eV": 4.12, "resistivity_times_mean_free_path_along_best_axis_1e-16_ohm_m2": 16.1, "resistivity_times_mean_free_path_along_worst_axis_1e-16_ohm_m2": 35.7}, "ground_state": {"method": "r²SCAN", "program": "dft", "energy_above_hull_meV_per_atom": 91, "magnetic_order": "none"}, "notes_on_the_results": {"notes": ["The plasma frequency is 4.12 eV along b, 3.90 at 3° from a and 2.57 at 3° from the normal to the ab plane, with a root mean square of 3.60. On their own k-mesh, these sums have 0.48 states per eV and atom at the Fermi level.", "The resistivity times λ is 16.1 × 10⁻¹⁶ Ω m² along b, 17.1 at 4° from a and 35.7 at 4° from the normal to the ab plane, with a harmonic mean of 20.2."]}, "run_times": {"this_property": ["r²SCAN single point with band energies (5 atoms, 378 k-points, bands at 172 k-points): 29 s on 4 vCPUs (AMD EPYC).", "r²SCAN single point with band energies, 2 runs (5 atoms, 378 k-points): 23 s (bands at 320 k-points) and 26 s (bands at 492 k-points) on 16 vCPUs.", "BoltzTraP2, band interpolation and Boltzmann transport, 2 runs (5 atoms, 4 bands): 4 s (172 irreducible k-points) and 4 s (492 irreducible k-points) on 4 vCPUs (Intel Xeon).", "Together these used 16 vCPU-minutes."]}}